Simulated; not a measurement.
{"formula": "Nb6HI11", "space_group": "Pccn", "property": "electric field gradients and quadrupole couplings", "method": {"name": "r²SCAN+rVV10", "program": "dft", "known_error": "In our tests on 74 crystals, none a known magnet or with a U, 83 quadrupole couplings lay typically 10% from the measured ones, but small ones can be far off, and in four salts with nearly degenerate d orbitals Fe's Mössbauer splittings were mostly 1.6 to 3 times too large."}, "notes": ["The gradients are for atoms at rest. Vzz is the tensor's principal value of largest size. A coupling is the size of eQVzz/h, for the isotope's tabulated quadrupole moment Q (Stone, IAEA, INDC(NDS)-0833, 2021). A site's number counts its element's sites in the structure's order.", "Spin–orbit coupling is left out, which can move the gradients at and beside I. In our tests it moved some heavy elements' by next to nothing, and Bi's in Bi₂Se₃ by over half.", "The gradients are those of the magnetic state, whose order, uneven filling of the orbitals or slight distortion can give a site a gradient or an asymmetry that the structure's symmetry forbids. Where it makes a site's atoms differ, the largest is given. An NQR line leaves out the hyperfine field of that order, which would split it.", "Our tests had no ²H.", "The remaining notes are on the crystal's structure and ground state.", "Without a U, the gap in r²SCAN+rVV10 of a compound with moments on an open d shell can be several times too narrow.", "r²SCAN+rVV10 can choose the wrong magnetic order, or give one to a crystal that really has none."], "caution": "Some of these results are doubtful; see the notes after them.", "structure": {"cell": {"a": 11.369, "b": 15.472, "c": 13.607}, "sites": [["Nb", "8e", 0.0684, 0.5506, 0.3749], ["Nb", "8e", 0.1015, 0.1043, 0.975], ["Nb", "8e", 0.1346, 0.5496, 0.5815], ["H", "4a", 0, 0, 0], ["I", "4c", 0.25, 0.25, 0.4231], ["I", "8e", 0.0241, 0.1098, 0.7715], ["I", "8e", 0.0948, 0.7143, 0.4771], ["I", "8e", 0.1599, 0.1147, 0.1796], ["I", "8e", 0.1663, 0.6248, 0.1944], ["I", "8e", 0.1963, 0.5037, 0.9348]], "relaxed_in": "r²SCAN+rVV10", "starting_structure": "a measured one, of the deuterated compound, from the Crystallography Open Database"}, "values": {"sites": {"Nb1": {"Vzz_1e21_V_per_m2": -8.81, "asymmetry": 0.17, "isotope": "93Nb", "quadrupole_coupling_size_MHz": 68.2, "highest_NQR_line_MHz": 11.3}, "Nb2": {"Vzz_1e21_V_per_m2": -7.97, "asymmetry": 0.11, "isotope": "93Nb", "quadrupole_coupling_size_MHz": 61.7, "highest_NQR_line_MHz": 10.3}, "Nb3": {"Vzz_1e21_V_per_m2": -7.9, "asymmetry": 0.57, "isotope": "93Nb", "quadrupole_coupling_size_MHz": 61.1, "highest_NQR_line_MHz": 9.91}, "H": {"Vzz_1e21_V_per_m2": 0.096, "asymmetry": 0.92, "isotope": "2H", "quadrupole_coupling_size_MHz": 0.0066, "highest_NQR_line_MHz": 0.0065}, "I1": {"Vzz_1e21_V_per_m2": 36.4, "asymmetry": 0.21, "Vzz_axis": "at 14° to its shortest bond (to Nb)", "isotope": "127I", "quadrupole_coupling_size_MHz": 606, "highest_NQR_line_MHz": 180}, "I2": {"Vzz_1e21_V_per_m2": 21.0, "asymmetry": 0.28, "Vzz_axis": "at 40° to its shortest bond (to Nb)", "isotope": "127I", "quadrupole_coupling_size_MHz": 349, "highest_NQR_line_MHz": 103}, "I3": {"Vzz_1e21_V_per_m2": 20.4, "asymmetry": 0.1, "Vzz_axis": "at 38° to its shortest bond (to Nb)", "isotope": "127I", "quadrupole_coupling_size_MHz": 339, "highest_NQR_line_MHz": 102}, "I4": {"Vzz_1e21_V_per_m2": 19.6, "asymmetry": 0.34, "Vzz_axis": "at 37° to its shortest bond (to Nb)", "isotope": "127I", "quadrupole_coupling_size_MHz": 326, "highest_NQR_line_MHz": 95.6}, "I5": {"Vzz_1e21_V_per_m2": 31.1, "asymmetry": 0.74, "Vzz_axis": "at 28° to its shortest bond (to Nb)", "isotope": "127I", "quadrupole_coupling_size_MHz": 518, "highest_NQR_line_MHz": 143}, "I6": {"Vzz_1e21_V_per_m2": 21.2, "asymmetry": 0.24, "Vzz_axis": "at 38° to its shortest bond (to Nb)", "isotope": "127I", "quadrupole_coupling_size_MHz": 352, "highest_NQR_line_MHz": 105}}}, "ground_state": {"method": "r²SCAN+rVV10", "program": "dft", "energy_above_hull_meV_per_atom": 0, "magnetic_order": "antiferromagnetic"}, "notes_on_the_results": {"notes": ["By Löwdin's projections, I1's p orbital along the axis of Vzz holds 1.62 electrons, and the two across it 1.89 each on average; I5's p orbital along the axis of Vzz holds 1.64 electrons, and the two across it 1.87 each on average; I6's p orbital along the axis of Vzz holds 1.62 electrons, and the two across it 1.74 each on average. These counts move charge from anions to cations, so they compare only between sites with like neighbours, and to about 0.03 electron. In our tests such counts followed large changes of a gradient, but not always those of about 10%.", "Where the asymmetry is near 1, Vzz's sign and axis say little.", "The remaining notes are on the crystal's structure and ground state.", "The crystal's relaxation began in space group Pna2_1 with 72 atoms in the primitive cell, and ended within 0.03 Å of the higher symmetry of space group Pccn."]}, "run_times": {"this_property": ["r²SCAN+rVV10 single point with electric field gradients (72 atoms, 24 k-points, spin-polarised): 16 min on 32 vCPUs (Intel Xeon).", "r²SCAN+rVV10 single point (72 atoms, 24 k-points, spin-polarised): 20 min on 32 vCPUs (Intel Xeon).", "Together these used 19 vCPU-hours."]}}